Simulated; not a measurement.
{"formula": "C12H8FN3", "space_group": "P-1", "property": "electric field gradients and quadrupole couplings", "method": {"name": "r²SCAN+rVV10", "program": "dft", "known_error": "In our tests on 74 crystals, 83 quadrupole couplings of various elements lay typically 10% from the measured ones, and within 25% four times in five, though small ones can be far off."}, "notes": ["The gradients are for atoms at rest. Vzz is the tensor's principal value of largest size. A coupling is the size of eQVzz/h, for the isotope's tabulated quadrupole moment Q (Stone, IAEA, INDC(NDS)-0833, 2021). A site's number counts its element's sites in the structure's order.", "Our tests had no ²H, and no ¹⁴N in a molecule. Where water or a CH₃, NH₃ or NH₄ group turns, a measured coupling is an average, and can be far smaller.", "The remaining notes are on the crystal's structure and ground state.", "In a crystal of molecules, the gap in r²SCAN+rVV10 was typically 35 to 45% narrower than by G₀W₀ in our tests."], "caution": "Some of these results are doubtful; see the notes after them.", "values": {"sites": {"C1": {"Vzz_1e21_V_per_m2": 1.96, "asymmetry": 0.35}, "C2": {"Vzz_1e21_V_per_m2": 2.86, "asymmetry": 0.16}, "C3": {"Vzz_1e21_V_per_m2": -2.34, "asymmetry": 0.32}, "C4": {"Vzz_1e21_V_per_m2": 2.51, "asymmetry": 0.25}, "C5": {"Vzz_1e21_V_per_m2": 2.9, "asymmetry": 0.32}, "C6": {"Vzz_1e21_V_per_m2": 2.38, "asymmetry": 0.36}, "C7": {"Vzz_1e21_V_per_m2": 2.1, "asymmetry": 0.99}, "C8": {"Vzz_1e21_V_per_m2": 3.77, "asymmetry": 0.05}, "C9": {"Vzz_1e21_V_per_m2": -2.32, "asymmetry": 0.01}, "C10": {"Vzz_1e21_V_per_m2": -3.63, "asymmetry": 0.68}, "C11": {"Vzz_1e21_V_per_m2": 1.9, "asymmetry": 0.43}, "C12": {"Vzz_1e21_V_per_m2": 2.27, "asymmetry": 0.35}, "H1": {"Vzz_1e21_V_per_m2": 2.99, "asymmetry": 0.08, "isotope": "2H", "quadrupole_coupling_size_MHz": 0.207, "highest_NQR_line_MHz": 0.159}, "H2": {"Vzz_1e21_V_per_m2": 2.87, "asymmetry": 0.06, "isotope": "2H", "quadrupole_coupling_size_MHz": 0.198, "highest_NQR_line_MHz": 0.152}, "H3": {"Vzz_1e21_V_per_m2": 2.78, "asymmetry": 0.05, "isotope": "2H", "quadrupole_coupling_size_MHz": 0.192, "highest_NQR_line_MHz": 0.147}, "H4": {"Vzz_1e21_V_per_m2": 2.89, "asymmetry": 0.07, "isotope": "2H", "quadrupole_coupling_size_MHz": 0.2, "highest_NQR_line_MHz": 0.153}, "H5": {"Vzz_1e21_V_per_m2": 2.76, "asymmetry": 0.08, "isotope": "2H", "quadrupole_coupling_size_MHz": 0.191, "highest_NQR_line_MHz": 0.147}, "H6": {"Vzz_1e21_V_per_m2": 2.91, "asymmetry": 0.05, "isotope": "2H", "quadrupole_coupling_size_MHz": 0.201, "highest_NQR_line_MHz": 0.154}, "H7": {"Vzz_1e21_V_per_m2": 2.93, "asymmetry": 0.07, "isotope": "2H", "quadrupole_coupling_size_MHz": 0.202, "highest_NQR_line_MHz": 0.155}, "H8": {"Vzz_1e21_V_per_m2": 2.93, "asymmetry": 0.06, "isotope": "2H", "quadrupole_coupling_size_MHz": 0.203, "highest_NQR_line_MHz": 0.155}, "N1": {"Vzz_1e21_V_per_m2": -4.8, "asymmetry": 0.56, "Vzz_axis": "at 89° to its shortest bond (to C)", "isotope": "14N", "quadrupole_coupling_size_MHz": 2.37, "highest_NQR_line_MHz": 2.11}, "N2": {"Vzz_1e21_V_per_m2": -8.36, "asymmetry": 0.06, "Vzz_axis": "at 56° to its shortest bond (to C)", "isotope": "14N", "quadrupole_coupling_size_MHz": 4.13, "highest_NQR_line_MHz": 3.16}, "N3": {"Vzz_1e21_V_per_m2": 8.87, "asymmetry": 0.78, "Vzz_axis": "along c", "isotope": "14N", "quadrupole_coupling_size_MHz": 4.39, "highest_NQR_line_MHz": 4.14}, "F": {"Vzz_1e21_V_per_m2": 26.5, "asymmetry": 0.22}}}, "structure": {"cell": {"a": 6.677, "b": 6.936, "c": 11.072, "alpha": 79, "beta": 82.51, "gamma": 63.79}, "sites": [["C", "2i", 0.0234, 0.2056, 0.1298], ["C", "2i", 0.0248, 0.1979, 0.3813], ["C", "2i", 0.0801, 0.2164, 0.0041], ["C", "2i", 0.1447, 0.8293, 0.6689], ["C", "2i", 0.1486, 0.8258, 0.7931], ["C", "2i", 0.1948, 0.2276, 0.3086], ["C", "2i", 0.1947, 0.2325, 0.1808], ["C", "2i", 0.3209, 0.6661, 0.2441], ["C", "2i", 0.3833, 0.2753, 0.8746], ["C", "2i", 0.4001, 0.2895, 0.6703], ["C", "2i", 0.4084, 0.6756, 0.3485], ["C", "2i", 0.4272, 0.689, 0.1294], ["H", "2i", 0.0081, 0.2024, 0.9266], ["H", "2i", 0.0214, 0.193, 0.48], ["H", "2i", 0.1707, 0.6402, 0.2524], ["H", "2i", 0.2738, 0.8549, 0.607], ["H", "2i", 0.2802, 0.8451, 0.8301], ["H", "2i", 0.3251, 0.2458, 0.3475], ["H", "2i", 0.3336, 0.6575, 0.44], ["H", "2i", 0.3696, 0.6769, 0.0457], ["N", "2i", 0.2683, 0.2487, 0.9881], ["N", "2i", 0.2957, 0.2645, 0.776], ["N", "2i", 0.3434, 0.259, 0.0931], ["F", "2i", 0.3095, 0.2785, 0.5716]], "relaxed_in": "r²SCAN+rVV10", "starting_structure": "a measured one from the Crystallography Open Database"}, "ground_state": {"method": "r²SCAN+rVV10", "program": "dft", "energy_above_hull_meV_per_atom": 285, "magnetic_order": "none"}, "notes_on_the_results": {"notes": ["By Löwdin's projections, N1's p orbital along the axis of Vzz holds 1.42 electrons, and the two across it 1.14 each on average; N2's p orbital along the axis of Vzz holds 1.59 electrons, and the two across it 1.17 each on average; N3's p orbital along the axis of Vzz holds 0.97 electrons, and the two across it 1.42 each on average. These counts move charge from anions to cations, so they compare only between sites with like neighbours, and to about 0.03 electron. In our tests such counts followed large changes of a gradient, but not always those of about 10%.", "Where the asymmetry is near 1, Vzz's sign and axis say little."]}, "run_times": {"this_property": ["r²SCAN+rVV10 single point with electric field gradients (48 atoms, 108 k-points): 11 s on 16 vCPUs (AMD EPYC).", "r²SCAN+rVV10 single point (48 atoms, 108 k-points): 45 s on 16 vCPUs (Intel Xeon).", "Together these used 15 vCPU-minutes."]}}